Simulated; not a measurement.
{"formula": "FeAl", "space_group": "P4/mmm", "property": "the elastic constants, and the bulk, shear and Young's moduli, in a hybrid", "method": {"name": "small strains in a hybrid, starting from the crystal as relaxed in B3LYP", "program": "dft", "run_in": "B3LYP", "in_general": "The crystal is strained slightly along each independent direction, in the hybrid that relaxed it and its own magnetic order. Each cell's atoms are relaxed on a coarse k-mesh, and r²SCAN's change of stress on a fine one corrects for that, except in a magnetic or correlated insulator, or where a strain nearly closes r²SCAN's gap. The moduli are Hill's means at 0 K. The DFT code relaxes the crystal and each strained cell's atoms, and gives the stresses. Our own scripts combine them and fit the constants."}, "caution": "Some of these results are doubtful; see the notes after them.", "structure": {"cell": {"a": 3.169, "c": 2.705}, "sites": [["Fe", "1a", 0, 0, 0], ["Al", "1d", 0.5, 0.5, 0.5]], "relaxed_in": "B3LYP", "starting_structure": "a measured one from the Crystallography Open Database"}, "values": {"bulk_modulus_in_GPa": null, "shear_modulus_in_GPa": null, "Young's_modulus_in_GPa": null}, "notes_on_the_results": {"notes": ["There are no reliable elastic constants in B3LYP. A strained cell lies 0.9 meV per atom lower than it would if its stress were linear in the strain, so the stresses give no reliable elastic constants. That can happen where a strain lets an open shell's orbitals or spins settle into another state, or where the crystal is near an instability.", "A linear fit to the stresses all the same gives, in GPa, C₁₁ = 87.1, C₁₂ = 153, C₁₃ = 67.0, C₃₃ = 257, C₄₄ = 61.2, C₆₆ = 121 (atoms relaxed under strains of about 2%, x along a and y in the plane of a and b). By those the crystal would be mechanically unstable. These numbers may be far off, and don't count as results."]}, "run_times": {"this_calculation": ["r²SCAN relaxation in a fixed cell for the elastic constants, 5 runs (4 atoms, 7,803 k-points, spin-polarised, 1 step): 20 to 72 s each on 16 vCPUs, summing to 3.2 min.", "B3LYP relaxation in a fixed cell for the elastic constants, 5 runs (4 atoms, 432 k-points, spin-polarised, 1 step): 48 s to 1.8 min each on 16 vCPUs, summing to 6.1 min.", "r²SCAN single point for the elastic constants, 9 runs (4 atoms, spin-polarised): from 6 s (432 k-points) to 18 s (686 k-points) on 4 vCPUs (Intel Xeon), summing to 1.7 min.", "r²SCAN single point for the elastic constants, 5 runs (4 atoms, 7,803 k-points, spin-polarised): 13 to 39 s each on 16 vCPUs, summing to 2.1 min.", "B3LYP single point for the elastic constants, 4 runs (4 atoms, 686 k-points, spin-polarised): 96 s to 3.4 min each on 16 vCPUs, summing to 10 min.", "Together these used 5.9 vCPU-hours."]}}